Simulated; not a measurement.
{"formula": "Ba2AgPuO6", "space_group": "C2/m", "property": "magnetic ground state among collinear orders", "method": {"name": "r²SCAN", "program": "dft", "known_error": "On compounds of Ce, Yb and the actinides in our tests, it told rightly whether a magnet has a net moment or is an antiferromagnet in 29 of 41, and gave moments to 30 of 43 that have no magnetic order."}, "notes": ["The moments are spins alone, and a site's is that within a sphere whose radius is about 0.4 of its atom's shortest bond.", "A label such as O1 counts that element's sites, in the structure's order.", "The values with spin–orbit coupling rest on a further run, with no atom moved and the spins started along c. All the others leave it out. A small change in an actinide's spin doesn't show that the coupling matters little.", "A partly filled 5f shell has several states in r²SCAN, and a calculation can end in one that is up to 0.1 eV per atom above the lowest, with another gap and another ranking of the magnetic orders.", "The moments on plutonium are the spins alone, without the orbital moment, which opposes the spin and is usually as large or larger. The real moments on plutonium, and their order, may be quite different, or they may vanish.", "r²SCAN puts the filled 5f levels of plutonium too high and the empty ones too low, so the real gap may be much wider than r²SCAN's, as it was by 1.5 to 2 eV in our tests of three dioxides.", "With spin–orbit coupling a gap in r²SCAN is usually too narrow, so it needn't be nearer the real one than the gap without."], "caution": "Some of these results are doubtful; see the notes after them.", "values": {"magnetic_order": "antiferromagnetic", "kind_of_order_is_decided_in_this_method": true, "net_moment_μB_per_formula_unit": 0.0, "site_moments_μB": {"Pu": [1.24, -1.24], "O1": [0.06, -0.06], "O2": [0.06, -0.06]}, "with_spin_orbit": {"sizes_of_spin_moments_μB": {"Pu": 1.13}}, "without_it_on_the_same_k_points": {"sizes_of_spin_moments_μB": {"Pu": 1.24}}, "list_of_orders": [{"order": "the ground state's order (spins opposed in all of the Pu–Pu pairs at 6.02 Å, half at 6.07 Å, half at 6.11 Å and all at 6.19 Å)", "energy_meV_per_magnetic_atom": -6.8}, {"order": "spins opposed in all of the Pu–Pu pairs at 6.02 Å, half at 6.07 Å, half at 6.11 Å and none at 6.19 Å", "energy_meV_per_magnetic_atom": -6.6}, {"order": "spins opposed in none of the Pu–Pu pairs at 6.02 Å, all at 6.07 Å, all at 6.11 Å and none at 6.19 Å", "energy_meV_per_magnetic_atom": -6.3}, {"order": "spins opposed in none of the Pu–Pu pairs at 6.02 Å, all at 6.07 Å, none at 6.11 Å and all at 6.19 Å", "energy_meV_per_magnetic_atom": -6.0}, {"order": "parallel spins", "energy_meV_per_magnetic_atom": 0}]}, "structure": {"cell": {"a": 10.542, "b": 6.021, "c": 6.195, "beta": 125.52}, "sites": [["Ag", "2a", 0, 0, 0], ["Ba", "4i", 0.2516, 0, 0.7466], ["Pu", "2d", 0, 0.5, 0.5], ["O", "4i", 0.2729, 0, 0.1992], ["O", "8j", 0.0407, 0.2663, 0.3153]], "relaxed_in": "r²SCAN", "starting_structure": "a calculated one from the Alexandria database"}, "ground_state": {"method": "r²SCAN", "program": "dft", "energy_above_hull_meV_per_atom": 0}, "notes_on_the_results": {"notes": ["By their coarse meshes of k-points, the list's energies can be several meV off.", "Spins are opposed in all of the Pu–Pu pairs at 6.02 Å and in half at 6.07 Å. The spins form alternating (1 1 −1) layers, 4.3 Å apart. With its spins parallel, the net moment is 1.00 μB per formula unit, which counts the spin outside the spheres too.", "This is the lowest state found from seven collinear starts. The list's distances and energies, per Pu, are from rougher runs with fewer k-points, on the structure relaxed from parallel spins. With the full k-points, and relaxed only where that promised a gain, this state lies 6.5 meV per Pu below parallel spins. Relaxing this order promised next to no gain, so its structure is the one to which the parallel start relaxed. The list leaves out further states, from −5.7 up."]}}